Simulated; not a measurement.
{"formula": "Y2CoCuC", "space_group": "P4/mmm", "property": "electric field gradients and quadrupole couplings", "method": {"name": "r²SCAN", "program": "dft", "known_error": "In our tests on 74 crystals, none a known magnet or with a U, 83 quadrupole couplings lay typically 10% from the measured ones, but small ones can be far off, and in four salts with nearly degenerate d orbitals Fe's Mössbauer splittings were mostly 1.6 to 3 times too large."}, "notes": ["The gradients are for atoms at rest. Vzz is the tensor's principal value of largest size. A coupling is the size of eQVzz/h, for the isotope's tabulated quadrupole moment Q (Stone, IAEA, INDC(NDS)-0833, 2021).", "The gradients are those of the magnetic state, whose order, uneven filling of the orbitals or slight distortion can give a site a gradient or an asymmetry that the structure's symmetry forbids. Where it makes a site's atoms differ, the largest is given. An NQR line leaves out the hyperfine field of that order, which would split it.", "The remaining notes are on the crystal's structure and ground state.", "r²SCAN puts the magnetic metals Cr, Fe and Co too low in energy beside many of their compounds, so one that has been made can seem unstable, most of all where that element is among its competing phases."], "caution": "Some of these results are doubtful; see the notes after them.", "values": {"sites": {"Y": {"Vzz_1e21_V_per_m2": -16.6, "asymmetry": 0.2}, "Co": {"Vzz_1e21_V_per_m2": -8.14, "asymmetry": 0.0, "isotope": "59Co", "quadrupole_coupling_size_MHz": 82.7, "highest_NQR_line_MHz": 17.7}, "Cu": {"Vzz_1e21_V_per_m2": -0.29, "asymmetry": 0.0, "Vzz_axis": "along c", "isotope": "63Cu", "quadrupole_coupling_size_MHz": 1.53, "highest_NQR_line_MHz": 0.767}, "C": {"Vzz_1e21_V_per_m2": -2.85, "asymmetry": 0.0}}}, "structure": {"cell": {"a": 4.944, "c": 3.588}, "sites": [["Y", "2e", 0, 0.5, 0.5], ["Co", "1a", 0, 0, 0], ["Cu", "1c", 0.5, 0.5, 0], ["C", "1b", 0, 0, 0.5]], "relaxed_in": "r²SCAN", "starting_structure": "a calculated one from the Open Quantum Materials Database"}, "ground_state": {"method": "r²SCAN", "program": "dft", "energy_above_hull_meV_per_atom": 1, "magnetic_order": "antiferromagnetic"}, "notes_on_the_results": {"notes": ["At Cu, a coarser mesh of k-points changes the gradient by 8%.", "By Löwdin's projections, Cu's d orbitals hold 9.74 electrons, and dxy + dx²−y² − (dxz + dyz)/2 − dz² is +0.03, with z along the axis of Vzz. These counts move charge from anions to cations, so they compare only between sites with like neighbours, and to about 0.03 electron. A positive imbalance makes Vzz more positive, but uneven p orbitals, which aren't counted, often outweigh it.", "At Y, Co and C, a coarser mesh of k-points may change the gradient by up to a quarter, or by 0.04 × 10²¹ V/m² where it is small.", "The remaining notes are on the crystal's structure and ground state.", "DFT often gives a metal weak moments that the real one lacks, so this one's may not be real."]}, "run_times": {"this_property": ["r²SCAN single point with electric field gradients, 2 runs (10 atoms, spin-polarised): 29 s (1,134 k-points) and 47 s (2,268 k-points) on 16 vCPUs (AMD EPYC).", "r²SCAN single point (10 atoms, 490 k-points, spin-polarised): 57 s on 4 vCPUs (AMD EPYC).", "Together these used 24 vCPU-minutes."]}}